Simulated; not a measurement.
{"formula": "Ra2LaNbO6", "space_group": "C2/m", "property": "band gap under pressure", "method": {"name": "r²SCAN, from cells of slightly less and more volume with the shape and atoms relaxed, at 0 K", "program": "dft", "known_error": "In our tests of r²SCAN on nine mostly stiff crystals without moments, the gap's dE/d ln V was on average 1.0 eV from the measured one and its dE/dP 7 meV per GPa, though a soft crystal's error per GPa can be many times that."}, "notes": ["The slopes leave out spin–orbit coupling, which can change them.", "The remaining notes are on the crystal's structure and ground state.", "Nearly all the compounds of Ra from which the hull is built are copies of like elements' compounds, so a missing competing phase is likelier than usual.", "In a wide-gap oxide of Ti, V, Nb, Ta, Mo or W, the gap in r²SCAN is typically 0 to 15% below the measured edge of absorption, by our tests."], "caution": "Some of these results are doubtful; see the notes after them.", "values": {"gap_slope_with_pressure_meV_per_GPa": 12.5, "gap_slope_with_log_volume_eV": -1.6, "least_direct_gap_slope_with_log_volume_eV": -2.98, "hydrostatic_bulk_modulus_GPa": 128}, "structure": {"cell": {"a": 10.702, "b": 6.176, "c": 6.214, "beta": 125.32}, "sites": [["Ra", "4i", 0.2492, 0, 0.7475], ["La", "2a", 0, 0, 0], ["Nb", "2d", 0, 0.5, 0.5], ["O", "4i", 0.2723, 0, 0.2298], ["O", "8j", 0.0223, 0.2707, 0.2955]], "relaxed_in": "r²SCAN", "starting_structure": "a guess, made by putting other elements into another crystal's structure, with its cell estimated from like compounds, by learned potentials and a fit to DFT's volumes"}, "ground_state": {"method": "r²SCAN", "program": "dft", "energy_above_hull_meV_per_atom": 0, "band_gap_eV": 3.51, "band_gap_with_spin_orbit_eV": 3.51, "magnetic_order": "none"}, "notes_on_the_results": {"notes": ["With 2% less and more volume (steps of 0.02 in ln V), and the shape and atoms relaxed, the pressure changes by +2.67 and −2.45 GPa, which is a bulk modulus of 128 GPa. Each 1% of volume changes a by 0.35%, b by 0.36% and c by 0.28%, and the angles too.", "The r²SCAN gap changes by +29 meV when squeezed and by −35 meV when stretched, so dE/d ln V is −1.60 eV and dE/dP is 12.5 meV per GPa.", "The least direct gap changes by +60 meV when squeezed and by −60 meV when stretched, so its dE/d ln V is −2.98 eV and its dE/dP is 23.3 meV per GPa.", "Its elastic constants didn't settle whether the structure is mechanically stable, and these results are for it with its symmetry kept."]}, "run_times": {"this_property": ["r²SCAN relaxation in a fixed cell, 7 runs (10 atoms, 6×6×6 k-mesh): from 12 s (3 steps) to 59 s (5 steps) on 16 vCPUs, summing to 4.0 min.", "r²SCAN single point with band energies, 3 runs (10 atoms, 60 k-points): from 27 s to 38 s (both of those: bands at 75 k-points) on 4 vCPUs (Intel Xeon), summing to 93 s.", "Together these used 71 vCPU-minutes."]}}